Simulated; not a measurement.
{"formula": "CuTi2Se4", "space_group": "C2/m", "property": "plasma frequency and Fermi velocity", "method": {"name": "r²SCAN", "program": "The DFT code and BoltzTraP2 26.3.1", "known_error": "In our tests on 28 metals, its plasma frequencies missed the measured ones by 13% in the median and were mostly too high, most of all in the magnets Fe and FeSn, at 1.7 and 2.6 times the measured."}, "notes": ["BoltzTraP2 interpolated the bands from 560 irreducible k-points. The sums over the Fermi surface are at 300 K, without spin–orbit coupling. The plasma frequency is Drude's, unscreened. All electrons are taken to have one mean free path λ, which isn't calculated. Correlations that make electrons heavier are left out.", "These are the figures of the magnetic order that is given, and can change much with that order.", "The remaining notes are on the crystal's structure and ground state.", "Without a U, r²SCAN can turn an insulating sulfide or selenide with moments into a metal, as r²SCAN did GaV₄S₈ in our tests, though most such metals had no gap in HSE06 either."], "caution": "The crystal's structure or ground state is in some doubt; see the notes after the results.", "values": {"plasma_frequency_eV": 2.1, "rms_fermi_velocity_1e5_m_per_s": 2.48, "resistivity_times_mean_free_path_1e-16_ohm_m2": 29.9, "lowest_plasma_frequency_eV": 0.71, "highest_plasma_frequency_eV": 2.7, "resistivity_times_mean_free_path_along_best_axis_1e-16_ohm_m2": 18.7, "resistivity_times_mean_free_path_along_worst_axis_1e-16_ohm_m2": 234}, "structure": {"cell": {"a": 13.662, "b": 3.611, "c": 6.237, "beta": 116.99}, "sites": [["Cu", "2a", 0, 0, 0], ["Ti", "4i", 0.2499, 0, 0.2374], ["Se", "4i", 0.1227, 0, 0.7858], ["Se", "4i", 0.3736, 0, 0.704]], "relaxed_in": "r²SCAN", "starting_structure": "a calculated one from the Alexandria database"}, "ground_state": {"method": "r²SCAN", "program": "dft", "energy_above_hull_meV_per_atom": 41, "magnetic_order": "antiferromagnetic", "kind_of_order_is_decided_in_this_method": false}, "notes_on_the_results": {"notes": ["The plasma frequency is 2.70 eV along c, 2.33 along b and 0.71 normal to the bc plane, with a root mean square of 2.10. On their own k-mesh, these sums have 0.54 states per eV and atom at the Fermi level.", "The resistivity times λ is 18.7 × 10⁻¹⁶ Ω m² along c, 23.5 along b and 234 normal to the bc plane, with a harmonic mean of 29.9.", "The remaining notes are on the crystal's structure and ground state.", "Another structure of this formula, one built by analogy with a form of CuTi₂S₄, in space group Fd-3m, lies 37 meV per atom below the crystal.", "The magnetic order is undecided, since the lowest states are too close to rank with confidence. DFT often gives a metal weak moments that the real one lacks, so this one's may not be real."]}, "run_times": {"this_property": ["r²SCAN single point with band energies, 6 runs (14 atoms, 324 k-points, spin-polarised): from 49 s (bands at 280 k-points) to 3.0 min (bands at 320 k-points) on 16 vCPUs, summing to 8.0 min.", "BoltzTraP2, band interpolation and Boltzmann transport, 3 runs (14 atoms): from 4 s (14 bands, 80 irreducible k-points) to 7 s (16 bands, 560 irreducible k-points) on 4 vCPUs (Intel Xeon), summing to 18 s.", "Together these used 2.2 vCPU-hours."]}}